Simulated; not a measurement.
{"formula": "Ca2GaGe2", "space_group": "P4/mbm", "property": "Bader charges", "method": {"name": "r²SCAN, with Bader's analysis of the density", "program": "our DFT code", "known_error": "In our tests on over 100 crystals, our DFT code's and VASP's mean charges of an element differed by 0.01 e in the median, and by about 0.3 e at most, in perchlorates, where our DFT code's match a calculation with all the electrons."}, "notes": ["A Bader charge is not an oxidation state: in a salt it's usually smaller, and in an alloy it also counts how the atoms share the space.", "Our own script averages the atoms' charges, and gives any maximum of the density on a bond between two like atoms of a non-metal or metalloid to those atoms.", "Electrons between the atoms, as in an electride, count as an atom's unless the density has a maximum there."], "structure": {"cell": {"a": 7.044, "c": 4.533}, "sites": [["Ca", "4g", 0.1744, 0.6744, 0], ["Ga", "2b", 0, 0, 0.5], ["Ge", "4h", 0.3727, 0.8727, 0.5]], "relaxed_in": "r²SCAN", "starting_structure": "a calculated one from the Alexandria database"}, "values": {"mean_charges_e": {"Ca": 1.33, "Ga": -0.41, "Ge": -1.13}, "mean_basin_volumes_Å3": {"Ca": 14.4, "Ga": 26.8, "Ge": 28.4}}, "ground_state": {"method": "r²SCAN", "program": "our DFT code", "energy_above_hull_meV_per_atom": 108, "magnetic_order": "none"}, "run_times": {"this_property": ["Our DFT code, r²SCAN single point with Bader charges (10 atoms, 384 k-points): 16 s on 4 vCPUs (AMD EPYC)."]}}